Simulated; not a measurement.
{"formula": "LaMnCuGe2", "space_group": "I-4m2", "property": "surface energy and work function", "of": {"face": "(0 0 1)", "termination": "half a plane of La, with Ge at 1.29 Å beneath it as cut"}, "method": {"name": "r²SCAN on a slab", "program": "dft", "known_error": "In our r²SCAN tests on four faces of Fe and Ni, work functions were 0.25 to 1.0 eV too low, and Fe's mean surface energy matched measurement; other magnets' are untested."}, "notes": ["The slab was started in the crystal's magnetic order, and no other was tried at the face.", "The surface stress is rough: in our test on one face of a metal, it went from 0.8 to 1.9 N/m with the mesh and the thickness.", "The moments are sizes, for each element's outermost atoms, however deep those lie. Each is within a sphere whose radius is about 0.4 of its atom's shortest bond, so a change in that bond at the face changes the value by that alone.", "The cut leaves half of one plane on each side, and a face that ends in a whole plane can have very different values.", "The cut breaks 22.3 La–Ge (3.26 Å), 11.2 La–Cu (3.39 Å), 11.2 La–Mn (3.39 Å) and 5.6 Ge–Ge (2.58 Å) bonds per nm², for the two new faces together.", "The slab is bare and stoichiometric. A learned potential (PET-OMat) chose its cut and starting positions, from which r²SCAN relaxed it. A reconstruction may have been missed, and no other thickness was tried.", "The remaining notes are on the crystal's structure and ground state.", "r²SCAN can give a metal moments that are too large, or that the real one lacks, and can choose the wrong order."], "structure": {"cell": {"a": 4.232, "c": 10.58}, "sites": [["La", "2a", 0, 0, 0], ["Mn", "2c", 0, 0.5, 0.25], ["Cu", "2d", 0, 0.5, 0.75], ["Ge", "4e", 0, 0, 0.378]], "relaxed_in": "r²SCAN", "starting_structure": "a calculated one from the Materials Project", "slab": {"atoms": 20, "thickness_A": 10.6, "surface_cell": {"a": 5.98, "b": 5.98, "gamma": 90.0}}}, "values": {"surface_energy_J_per_m2": 1.27, "work_function_eV": 2.2, "tensile_surface_stress_averaged_over_directions_N_per_m": 0.9, "outer_atoms_move_out_from_slab_middle_A": {"La": -0.36}, "moment_within_spheres_of_topmost_atoms_μB": {"Mn": 3.73}, "their_moment_within_spheres_in_the_crystal_μB": {"Mn": 3.72}}, "ground_state": {"method": "r²SCAN", "program": "dft", "energy_above_hull_meV_per_atom": 20, "magnetic_order": "ferromagnetic"}, "notes_on_the_results": {"notes": ["Another cut of this face gives 1.39 J/m², as the mean of its two sides.", "Another cut of this face gives 1.24 J/m², as the mean of its two sides."]}, "run_times": {"this_property": ["The learned potential PET-OMat, first guess at the structure, which DFT may not use (5 atoms): 10 s on 4 vCPUs (AMD EPYC).", "The learned potential PET-OMat, screening and relaxations of candidate slabs, 3 runs (at most 96 atoms): from 26 s (1 face) to 2.9 min (13 faces) on 16 vCPUs (AMD EPYC), summing to 4.0 min.", "r²SCAN relaxation in a fixed cell, 6 runs (spin-polarised, cell with vacuum): from 37 s (10 atoms, 81 k-points, 4 steps) to 8.3 min (30 atoms, 36 k-points, 6 steps) on 16 vCPUs, summing to 14 min.", "r²SCAN single point, 12 runs (spin-polarised): from 18 s (5 atoms, 13×13×13 k-mesh) to 2.7 min (15 atoms, 169 k-points, cell with vacuum) on 16 vCPUs, summing to 19 min.", "Together these used 9.9 vCPU-hours.", "These runs were for 6 cuts of its faces together."]}}